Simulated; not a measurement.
{"formula": "Mg3WN4", "space_group": "Pmn2_1", "property": "Pockels effect", "method": {"name": "r²SCAN perturbation theory for χ⁽²⁾, the Raman tensors, the Born charges and the vibrations at Γ, in a clamped cell at 0 K and at low optical frequency", "program": "The DFT code, with our own scripts for combining those by Veithen, Gonze and Ghosez's formula", "known_error": "In our tests on ten bulk crystals with gaps over 1.5 eV in r²SCAN, a main entry was typically 16% from the measured one and 0.6 to 1.3 times it, but three or four times off against films of AlN and GaN, and other entries were rougher."}, "notes": ["r is in Voigt's notation, with x, y and z along a, b and c. Symmetry gives the entries that aren't listed, and all change sign in the inverted crystal.", "Each largest value is over all polarisations of the light and directions of the field. The field's sense, which isn't given, is the one that makes r positive, and its parts' signs follow that.", "A field E changes the refractive index n by −n³rE/2.", "The values leave out spin–orbit coupling.", "The remaining notes are on the crystal's structure and ground state.", "The gap in r²SCAN is typically 20 to 30% too narrow, by our tests."], "values": {"largest_r_pm_per_V": 0.9, "largest_n3r_pm_per_V": 8.98, "largest_n3r_over_the_permittivity_along_the_field_pm_per_V": 0.99, "of_the_largest_r": {"light_polarised": "at θ = 46° from z and φ = 0° from x", "field": "at θ = 45° from z and φ = 0° from x", "electrons_part_pm_per_V": 0.64, "ions_part_pm_per_V": 0.25, "clamped_permittivity_along_the_field": 9.21, "vibrations_that_give_most": [{"frequency_cm-1": 464, "part_pm_per_V": 0.22, "kinetic_energy": "80% on N and 16% on Mg"}, {"frequency_cm-1": 760, "part_pm_per_V": 0.15, "kinetic_energy": "93% on N"}, {"frequency_cm-1": 524, "part_pm_per_V": -0.12, "kinetic_energy": "78% on N and 22% on Mg"}]}, "of_the_largest_n3r_over_the_permittivity": {"light_polarised": "at θ = 44° from z and φ = 0° from x", "field": "at θ = 54° from z and φ = 0° from x", "refractive_index": 2.156, "r_pm_per_V": 0.88, "electrons_part_pm_per_V": 0.66, "ions_part_pm_per_V": 0.22, "clamped_permittivity_along_the_field": 8.99, "vibrations_that_give_most": [{"frequency_cm-1": 464, "part_pm_per_V": 0.2, "kinetic_energy": "80% on N and 16% on Mg"}, {"frequency_cm-1": 524, "part_pm_per_V": -0.13, "kinetic_energy": "78% on N and 22% on Mg"}]}, "r_pm_per_V": {"r13": -0.65, "r51": -0.63, "r33": -0.61, "r42": -0.48, "r23": -0.38}, "electrons_parts_pm_per_V": {"r13": -0.67, "r51": -0.65, "r33": 0.17, "r42": -0.63, "r23": -0.68}, "ions_parts_pm_per_V": {"r13": 0.02, "r51": 0.01, "r33": -0.79, "r42": 0.15, "r23": 0.3}, "refractive_indices_for_light_polarised": {"along a": 2.137, "along b": 2.098, "along c": 2.175}}, "structure": {"cell": {"a": 6.734, "b": 5.821, "c": 5.244}, "sites": [["Mg", "2a", 0, 0.1622, 0], ["Mg", "4b", 0.2477, 0.3312, 0.4994], ["W", "2a", 0, 0.8295, 0.4911], ["N", "2a", 0, 0.1361, 0.5978], ["N", "2a", 0, 0.8271, 0.1378], ["N", "4b", 0.2308, 0.6772, 0.5986]], "relaxed_in": "r²SCAN", "starting_structure": "a calculated one from the Open Quantum Materials Database"}, "ground_state": {"method": "r²SCAN", "program": "dft", "energy_above_hull_meV_per_atom": 0, "magnetic_order": "none"}, "notes_on_the_results": {"notes": ["The electrons' response keeps r²SCAN's own gap, which is about 4.2 eV on its k-mesh, though a mesh can miss the band edges. The cell is clamped, as above its acoustic resonances, so the part that a piezoelectric strain adds is left out.", "The product n³r is largest for about the same light and field as r."]}, "run_times": {"this_property": ["r²SCAN DFPT Raman tensors and χ⁽²⁾ with their ground state (16 atoms, 3×3×3 k-mesh, 144-point k-mesh for the field's response in a reduced basis): 9.6 min on 16 vCPUs (Intel Xeon).", "r²SCAN DFPT Γ-point phonons, permittivity and Born charges with their ground state (16 atoms, 48 k-points, 192-point k-mesh for the field's response in a reduced basis): 7.6 min on 16 vCPUs (AMD EPYC).", "Together these used 4.6 vCPU-hours."]}}